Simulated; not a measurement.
{"formula": "Sr2Ca5Sn3N2", "space_group": "Cmmm", "property": "Mössbauer parameters", "of": {"nucleus": "119Sn"}, "method": {"name": "r²SCAN", "program": "dft", "known_error": "In our tests its isomer shifts missed 27 measured ones by 0.12 mm/s on average, and its splittings were typically a quarter off, and too large for tin(II)."}, "notes": ["The parameters are for atoms at rest. Velocities are for the γ ray of 23.87 keV. The splitting has the sign of eQVzz, for the excited level's tabulated quadrupole moment Q of −132 mb (Stone, IAEA, INDC(NDS)-0833, 2021). A site's number counts its element's sites in the structure's order.", "The isomer shift is against CaSnO₃ or SnO₂, from the density at the nucleus by a straight line that is fitted to the measured shifts of 27 sites. How well it ranks similar crystals hasn't been tested.", "Spin–orbit coupling is left out, which can move the gradients at and beside Sn. In our tests it moved some heavy elements' by next to nothing, and Bi's in Bi₂Se₃ by over half.", "Where the asymmetry is near 1, the signs and Vzz's axis say little."], "structure": {"cell": {"a": 5.13, "b": 24.237, "c": 4.954}, "sites": [["Sr", "4i", 0, 0.401, 0], ["Ca", "2a", 0, 0, 0], ["Ca", "4i", 0, 0.1981, 0], ["Ca", "4j", 0, 0.0947, 0.5], ["Sn", "2c", 0.5, 0, 0.5], ["Sn", "4j", 0, 0.2891, 0.5], ["N", "4i", 0, 0.1041, 0]], "relaxed_in": "r²SCAN", "starting_structure": "a calculated one from the Open Quantum Materials Database"}, "values": {"sites": {"Sn1": {"isomer_shift_mm_per_s": 1.71, "quadrupole_splitting_mm_per_s": 0.33, "Vzz_1e21_V_per_m2": -3.53, "asymmetry": 0.87, "Vzz_axis": "along c"}, "Sn2": {"isomer_shift_mm_per_s": 2.08, "quadrupole_splitting_mm_per_s": 2.15, "Vzz_1e21_V_per_m2": -23.9, "asymmetry": 0.73, "Vzz_axis": "along c"}}, "mean_isomer_shift_mm_per_s": 1.96}, "ground_state": {"method": "r²SCAN", "program": "dft", "energy_above_hull_meV_per_atom": 26, "magnetic_order": "none"}, "notes_on_the_results": {"notes": ["At Sn1, a coarser mesh of k-points changes the quadrupole splitting by 0.02 mm/s.", "By Löwdin's projections, Sn1's valence shell holds 1.34 s and 3.49 p electrons, of which the p orbital along the axis of Vzz holds 1.17 electrons, and the two across it 1.16 each on average; Sn2's valence shell holds 1.47 s and 3.06 p electrons, of which the p orbital along the axis of Vzz holds 1.26 electrons, and the two across it 0.90 each on average. These counts move charge from anions to cations, so they compare only between sites with like neighbours, and to about 0.03 electron. In our tests such counts followed large changes of a gradient, but not always those of about 10%. In a few test crystals an s electron was worth about +3.6 mm/s of shift, and a p electron −0.4."]}, "run_times": {"this_property": ["r²SCAN single point with electric field gradients, 2 runs (12 atoms): 8 s (280 k-points) and 18 s (640 k-points) on 16 vCPUs (AMD EPYC).", "r²SCAN single point (12 atoms, 280 k-points): 12 s on 16 vCPUs (AMD EPYC).", "Together these used 10 vCPU-minutes."]}}